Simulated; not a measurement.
{"formula": "CuInGeS4", "space_group": "I-4", "property": "infrared spectrum", "method": {"name": "r²SCAN, from the harmonic vibrations at Γ and the Born charges", "program": "dft", "known_error": "In our tests of r²SCAN on 200 measured infrared and Raman lines of 41 crystals, half of the frequencies were within 1.6% and nine in ten within 7%, soft ones worst, but no intensity was compared with a measurement."}, "notes": ["By symmetry, the optical modes are 3A, seen in Raman spectra alone; and 5B + 5E, seen in both Raman and infrared spectra.", "Only a few kinds of bond are examined in naming a mode's motion, so it may also stretch others.", "The lines are at their harmonic, transverse frequencies. Stability away from Γ wasn't calculated. Intensities are areas, averaged over directions and for a mole of the formula as it's written. A relative one has the largest as 100, and is null where symmetry forbids the line. Brackets give the direction of the field that is absorbed. Only the main shares of the kinetic energy are given.", "The remaining notes are on the crystal's structure and ground state.", "r²SCAN puts Cu's and Ag's filled d levels too high, so such a compound's gap is typically 0.6 to 1.1 eV too narrow, and can close."], "values": {"infrared_active_lines": 10, "strongest_line_cm-1": 304, "its_intensity_km_per_mol": 650, "total_intensity_km_per_mol": 1772, "highest_polar_longitudinal_frequency_cm-1": 397, "lines": [{"frequency_cm-1": 84, "symmetry": "E (⊥ c)", "relative_intensity": 3, "raman_active": true, "kinetic_energy": "Cu 44%, S 36%, In 16%"}, {"frequency_cm-1": 90, "symmetry": "B (∥ c)", "relative_intensity": 3, "raman_active": true, "kinetic_energy": "Cu 48%, In 41%"}, {"frequency_cm-1": 112, "symmetry": "E (⊥ c)", "relative_intensity": 4, "raman_active": true, "kinetic_energy": "In 34%, Ge 30%, Cu 19%"}, {"frequency_cm-1": 176, "symmetry": "B (∥ c)", "relative_intensity": 0, "raman_active": true, "kinetic_energy": "Ge 54%, S 22%"}, {"frequency_cm-1": 201, "symmetry": "B (∥ c)", "relative_intensity": 27, "raman_active": true, "kinetic_energy": "S 68%, Cu 24%", "motion": "stretches Cu–S"}, {"frequency_cm-1": 211, "symmetry": "A", "relative_intensity": null, "raman_active": true, "kinetic_energy": "S 100%"}, {"frequency_cm-1": 217, "symmetry": "E (⊥ c)", "relative_intensity": 4, "raman_active": true, "kinetic_energy": "S 66%, Cu 19%", "motion": "stretches Cu–S"}, {"frequency_cm-1": 295, "symmetry": "A", "relative_intensity": null, "raman_active": true, "kinetic_energy": "S 100%"}, {"frequency_cm-1": 304, "symmetry": "E (⊥ c)", "relative_intensity": 100, "raman_active": true, "kinetic_energy": "S 77%, In 16%"}, {"frequency_cm-1": 336, "symmetry": "B (∥ c)", "relative_intensity": 23, "raman_active": true, "kinetic_energy": "S 91%"}, {"frequency_cm-1": 355, "symmetry": "A", "relative_intensity": null, "raman_active": true, "kinetic_energy": "S 100%", "motion": "stretches Ge–S"}, {"frequency_cm-1": 357, "symmetry": "B (∥ c)", "relative_intensity": 53, "raman_active": true, "kinetic_energy": "S 75%, Ge 25%", "motion": "stretches Ge–S"}, {"frequency_cm-1": 382, "symmetry": "E (⊥ c)", "relative_intensity": 54, "raman_active": true, "kinetic_energy": "S 70%, Ge 30%", "motion": "stretches Ge–S"}]}, "structure": {"cell": {"a": 5.573, "c": 10.092}, "sites": [["Cu", "2a", 0, 0, 0], ["In", "2b", 0, 0, 0.5], ["Ge", "2c", 0, 0.5, 0.25], ["S", "8g", 0.2264, 0.2444, 0.1342]], "relaxed_in": "r²SCAN", "starting_structure": "a calculated one from the Materials Project"}, "ground_state": {"method": "r²SCAN", "program": "dft", "energy_above_hull_meV_per_atom": 0, "magnetic_order": "none"}, "notes_on_the_results": {"notes": ["The Born charges, as means over directions and each element's atoms, are 0.65 for Cu, 2.97 for In, 2.91 for Ge and −1.63 for S. A line's dipole needn't follow from the mean Born charges, since their principal values run from −2.64 to −0.98 for S."]}, "run_times": {"this_property": ["r²SCAN DFPT Γ-point phonons, permittivity and Born charges with their ground state (7 atoms, 5×5×5 k-mesh, further k-points of its own for the field's response): 27 s on 16 vCPUs (AMD EPYC)."]}}